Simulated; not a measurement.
{"formula": "PdIBr4", "space_group": "P-1", "property": "refractive index and optical absorption", "method": {"name": "r²SCAN+rVV10 by independent particles, moved to HSE06's gap, without excitons, local fields, phonons or spin–orbit coupling", "program": "dft", "known_error": "We have no test on magnets, and in our tests on 54 other crystals with direct gaps over 1.2 eV, it missed the refractive index measured below the gap by 3% on average."}, "notes": ["Spin–orbit coupling, which is left out, may change the gap and this spectrum.", "The onsets share the error of HSE06's gap. In our one test on a magnet of a 4d or 5d metal HSE06's gap was about 2 eV wider than the measured one, and in 44 magnetic insulators of 3d metals it missed by 0.7 eV on average.", "The remaining notes are on the crystal's structure and ground state.", "Without a U, the gap in r²SCAN+rVV10 of a compound with moments on an open d shell can be several times too narrow.", "r²SCAN+rVV10 can choose the wrong magnetic order, or give one to a crystal that really has none."], "caution": "Some of these results are doubtful; see the notes after them.", "structure": {"cell": {"a": 6.594, "b": 7.207, "c": 9.022, "alpha": 70.22, "beta": 79.82, "gamma": 82.84}, "sites": [["Pd", "2i", 0.2299, 0.4692, 0.1098], ["I", "2i", 0.1981, 0.8912, 0.339], ["Br", "2i", 0.0078, 0.3806, 0.7051], ["Br", "2i", 0.0967, 0.7307, 0.8832], ["Br", "2i", 0.3664, 0.2119, 0.3507], ["Br", "2i", 0.4499, 0.3116, 0.9266]], "relaxed_in": "r²SCAN+rVV10", "starting_structure": "a calculated one from the Alexandria database"}, "values": {"refractive_index_at_long_wavelengths": 2.72, "electronic_permittivity": 7.39, "refractive_index_at_589_nm": 3.75, "refractive_index_at_589_nm_by_polarisation": {"at 33° from a": 3.2, "at 17° from c": 3.67, "at 40° from b": 4.33}, "birefringence_at_long_wavelengths": 0.455, "birefringence_at_589_nm": 1.138, "abbe_number": null, "onset_of_direct_absorption_at_1_per_μm_eV": 1.24, "onset_above_band_gap_eV": 0.06, "onset_of_direct_absorption_at_10_per_μm_eV": 2.02, "direct_absorption_at_589_nm_per_μm": 16, "efficiency_of_an_ideal_solar_cell_0.5_μm_thick_by_direct_absorption_percent": 30.0}, "ground_state": {"method": "r²SCAN+rVV10", "program": "dft", "energy_above_hull_meV_per_atom": 52, "magnetic_order": "antiferromagnetic", "kind_of_order_is_decided_in_this_method": false}, "notes_on_the_results": {"notes": ["Every transition is moved up by 0.81 eV, which makes the least direct gap 1.22 eV, as in HSE06. The band gap in HSE06 is 1.18 eV, and without phonons nothing is absorbed between the two.", "The transition across r²SCAN+rVV10's least direct gap is forbidden or nearly so: its Kane energy 2|p|²/m is under 0.01 eV. The first transition at that point whose mean Kane energy is 1 eV or more lies 1.48 eV higher.", "Some polarisation reaches 1 per μm at 1.22 eV, and at 1.54 eV all of them do, a spread of 0.32 eV. The first polarisation lies at 44° from c and the last at 51° from a, 68° apart.", "Up to 8 eV, the mean ε₂, smoothed by 0.1 eV, has peaks of 9.9 at 2.4 eV, 8.7 at 4.1 eV and 2.5 at 5.6 eV.", "Light of 589 nm lies above the direct gap, so the index there is the real part of a complex one, which we haven't tested and which can change fast with the wavelength. The mean index doesn't rise from 656 nm to 486, where it is 3.37 and 2.87, so it has no Abbe number.", "Sunlight (AM1.5G) offers 41.2 mA/cm² above the band gap of 1.18 eV, of which a film 500 nm thick on a mirror, with no reflection at its front, absorbs 37.1. With only the radiative loss of a perfect absorber with that gap, a film's efficiency would be 30.0%. That is as uncertain as the absorption near the edge.", "The shift exceeds the gap that it corrects, so the strength of the absorption near the edge is uncertain. Where that absorption is strong, the index is uncertain too, even at long wavelengths. In a magnet one shift for all transitions is crude, and those within an ion's own shell, which colour many such crystals, are missing. Local fields would lower the index and the absorption most for light polarised perpendicular to its layers. In our tests on four layered semiconductors, that index less the one within the layers was 0.2 to 0.6 too high, so a large birefringence may be half the real one, and a small one many times too small or of the wrong sign. If p, d or f levels of I form a band edge, spin–orbit coupling mixes them, which can brighten a weak or forbidden transition, though not one that parity forbids, and can shrink the spread between polarisations.", "The remaining notes are on the crystal's structure and ground state.", "The crystal's relaxation began in space group C2/c with 12 atoms in the primitive cell, and didn't keep that symmetry.", "The magnetic order is undecided, since the lowest states are too close to rank with confidence."]}, "run_times": {"this_property": ["HSE06 single point with band energies (24 atoms, 12 k-points, bands at 6 k-points, spin-polarised): 71 s on 32 vCPUs (Intel Xeon).", "r²SCAN+rVV10 single point with independent-particle optics (24 atoms, 72 k-points, 282 bands, k·p interpolation between the k-points, spin-polarised): 6.0 min on 16 vCPUs (Intel Xeon).", "r²SCAN+rVV10 single point with independent-particle optics (24 atoms, 72 k-points, 1 k-point for the optics, 52 empty bands, spin-polarised): 2.6 min on 16 vCPUs (Intel Xeon).", "Together these used 2.9 vCPU-hours."]}}